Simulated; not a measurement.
{"formula": "Ta2C", "space_group": "P-3m1", "property": "an error bar on a formation energy", "method": {"name": "BEEF-vdW's ensemble, starting from the crystal as relaxed in r²SCAN", "program": "VASP 6.6.1", "settings": {"compare": "elements"}, "run_in": "BEEF-vdW", "as_run": ["Energies in BEEF-vdW, by VASP. Each spread is one standard deviation over its ensemble of functionals, with the structures and densities held.", "The crystal was relaxed again in BEEF-vdW, without spin, as its ground state had no moments, and its volume grew by 1.0%."], "by_quantity": ["formation energy: BEEF-vdW, with its ensemble's spread"], "in_general": "The crystal, its elements and competing phases are relaxed in BEEF-vdW, a trained functional with an ensemble of variants (Wellendorff et al., 2012). Of our 124 nonmagnetic compounds, 65% had a measured enthalpy within one spread. BEEF-vdW's formation enthalpies were 0.18 eV per atom too shallow for insulators, 0.12 for carbides, nitrides and borides, and about right for intermetallics. The spread misses errors that all variants share, as in NiO. VASP gives the energies, their parts, forces and stresses, and ASE makes the ensemble's members from the parts. Our own scripts step the structures to their minima, take differences between phases, and work out the members' spread and shares."}, "notes": ["Energies in BEEF-vdW, by VASP. Each spread is one standard deviation over its ensemble of functionals, with the structures and densities held.", "It wasn't set against any competing phase."], "structure": {"cell": {"a": 3.11, "c": 4.943}, "sites": [["Ta", "2d", "1/3", "2/3", 0.2534], ["C", "1a", 0, 0, 0]], "relaxed_in": "r²SCAN", "starting_structure": "a measured one from the Crystallography Open Database"}, "values": {"formation_energy_in_BEEF-vdW_in_eV_per_atom": -0.597, "spread_of_the_formation_energy_over_BEEF-vdW's_ensemble_in_eV_per_atom": 0.137}, "notes_on_the_results": {"notes": ["The crystal was relaxed again in BEEF-vdW, without spin, as its ground state had no moments, and its volume grew by 1.0%.", "Formation energy: −0.597 eV per atom, with a spread of 0.137, from bcc Ta (space group Im-3m) and graphite (space group P6_3/mmc)."], "on_the_method": {"uncertainty_of_the_calculation": {"formation energy": "0.14 eV per atom"}}}, "run_times": {"this_calculation": ["VASP, BEEF-vdW single point (3 atoms, 144 k-points, light settings): 10 s on 16 vCPUs (AMD EPYC).", "The learned potential PET-OMat, finite-difference Hessian to precondition DFT's relaxation, 2 runs (3 atoms): 5 to 7 s each on 4 vCPUs (AMD EPYC).", "VASP, BEEF-vdW relaxation, 2 runs (3 atoms, 3 steps): 48 s (576 k-points) and 3.5 min (3,179 k-points) on 16 vCPUs (AMD EPYC).", "VASP, BEEF-vdW single point with its error ensemble, 3 runs: from 25 s (1 atom, 19×19×19 k-mesh) to 63 s (3 atoms, 3,179 k-points) on 16 vCPUs (AMD EPYC), summing to 2.0 min.", "Together these used 1.7 vCPU-hours."]}}